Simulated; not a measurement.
{"formula": "Cs2VF4", "space_group": "I4/mmm", "property": "Bader charges", "method": {"name": "r²SCAN+U (U = 1 eV on V), with Bader's analysis of the density", "program": "our DFT code", "known_error": "In our tests on over 100 crystals, our DFT code's and VASP's mean charges of an element differed by 0.01 e in the median, and by about 0.3 e at most, in perchlorates, where our DFT code's match a calculation with all the electrons."}, "notes": ["A Bader charge is not an oxidation state: in a salt it's usually smaller, and in an alloy it also counts how the atoms share the space.", "Our own script averages the atoms' charges, and gives any maximum of the density on a bond between two like atoms of a non-metal or metalloid to those atoms.", "The remaining notes are on the crystal's structure and ground state.", "In our tests on five chlorides and bromides, the gap in r²SCAN with a U was up to 1.5 eV too narrow. We have tested no fluoride, whose gap may be several eV too narrow.", "r²SCAN+U can choose the wrong magnetic order, or give one to a crystal that really has none."], "structure": {"cell": {"a": 4.27, "c": 14.757}, "sites": [["Cs", "4e", 0, 0, 0.3514], ["V", "2a", 0, 0, 0], ["F", "4c", 0, 0.5, 0], ["F", "4e", 0, 0, 0.1411]], "relaxed_in": "r²SCAN+U (U = 1 eV on V)", "starting_structure": "a calculated one from the Alexandria database"}, "values": {"mean_charges_e": {"Cs": 0.9, "V": 1.61, "F": -0.85}, "mean_basin_volumes_Å3": {"Cs": 33.1, "V": 10.3, "F": 14.5}}, "ground_state": {"method": "r²SCAN+U", "program": "our DFT code", "energy_above_hull_meV_per_atom": 0, "magnetic_order": "antiferromagnetic"}, "run_times": {"this_property": ["Our DFT code, r²SCAN+U single point with Bader charges (14 atoms, 144 k-points, spin-polarised): 28 s on 16 vCPUs (Intel Xeon)."]}}